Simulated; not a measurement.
{"formula": "V5Cr4Pd", "space_group": "P4/mmm", "property": "relaxed structure and formation energy", "method": {"name": "r²SCAN", "program": "dft", "known_error": "On magnetic metals in our tests, it missed measured formation enthalpies by 0.08 eV per atom and volumes by 2% on average. Its competing phases and elements may have used any of our builds. Put on one zero, their energies agreed within 0.13 meV per atom in nine of ten, but about one magnetic run in fifty ended in another state."}, "notes": ["A learned potential took the relaxation's first steps, and DFT finished it. No distortion of lower symmetry was looked for, except any that an order of spins or orbitals brings, so the crystal may be unstable against one.", "The hull is built from a list of measured and predicted phases of these elements, in the same method. Most of those were relaxed by a learned potential and then loosely by DFT, which in a few left the potential's cell as it was.", "In our tests the cohesive energies of 22 transition metals missed by 0.4 eV per atom on average, and a compound carries its elements' errors in proportion.", "The states at the Fermi level are averaged over about 0.1 eV.", "A label such as V1 counts that element's sites, in the structure's order.", "The formation energy is relative to bcc V, antiferromagnetic bcc Cr and fcc Pd (ferromagnetic in r²SCAN, unlike the real metal; the moments lower that metal by about 10 meV per Pd atom).", "Our list of phases has no other structure of this formula, so none was compared.", "r²SCAN puts the magnetic metals Cr, Fe and Co too low in energy beside many of their compounds, so one that has been made can seem unstable, most of all where that element is among its competing phases. In our tests, the formation energies of CoSb, Co₂P, Zr₂Co, HfCo₂, FeGe, FeSi and Cr₃Si lay about 0.1 to 0.2 eV per atom above measured ones, but those of Pt's alloys with Cr or Fe (CrPt₃, FePt, FePt₃ and Fe₃Pt) lay about as far below.", "r²SCAN can give a metal moments that are too large, or that the real one lacks, and can choose the wrong order."], "structure": {"cell": {"a": 2.961, "c": 14.951}, "sites": [["V", "1a", 0, 0, 0], ["V", "2g", 0, 0, 0.1963], ["V", "2g", 0, 0, 0.3873], ["Cr", "2h", 0.5, 0.5, 0.0981], ["Cr", "2h", 0.5, 0.5, 0.2952], ["Pd", "1d", 0.5, 0.5, 0.5]], "relaxed_in": "r²SCAN", "before_relaxation": {"source": "a calculated one from the Alexandria database", "space_group": "P4/mmm", "cell": {"a": 2.926, "c": 14.999}, "sites": [["V", "1a", 0, 0, 0], ["V", "2g", 0, 0, 0.1937], ["V", "2g", 0, 0, 0.3818], ["Cr", "2h", 0.5, 0.5, 0.0966], ["Cr", "2h", 0.5, 0.5, 0.2927], ["Pd", "1d", 0.5, 0.5, 0.5]]}}, "values": {"formation_energy_eV_per_atom": -0.023, "energy_above_hull_meV_per_atom": 52, "cohesive_energy_eV_per_atom": 4.16, "band_gap_eV": 0.0, "states_at_fermi_level_per_eV_per_atom": 0.86, "unenhanced_sommerfeld_coefficient_mJ_per_K2_per_mol_of_atoms": 2.03, "density_g_per_cm3": 7.21, "volume_Å3_per_atom": 13.11, "magnetic_order": "ferrimagnetic", "kind_of_order_is_decided_in_this_method": true, "net_moment_μB_per_formula_unit": 0.33, "dimensions_of_bonding": 3, "is_polar": false, "nearest_neighbours_Å": {"V–Cr": 2.51, "V–Pd": 2.69}, "neighbours": {"V1": "8 Cr at 2.56 Å and 6 V (2 at 2.94 and 4 at 2.96 Å)", "V2": "8 Cr at 2.56 Å and 6 V (1 at 2.85, 1 at 2.94 and 4 at 2.96 Å)", "V3": "4 Cr at 2.51 Å, 4 Pd at 2.69 Å and 5 V (1 at 2.85 and 4 at 2.96 Å)", "Cr1": "8 V at 2.56 Å and 6 Cr (1 at 2.93, 1 at 2.95 and 4 at 2.96 Å)", "Cr2": "8 V (4 at 2.51 and 4 at 2.56 Å), 5 Cr (1 at 2.95 and 4 at 2.96 Å) and 1 Pd at 3.06 Å", "Pd": "8 V at 2.69 Å, 4 Pd at 2.96 Å and 2 Cr at 3.06 Å"}, "lowest_mixture_of_other_formulas": [{"formula": "V5Pd", "space_group": "C2/m", "share_of_atoms": 0.6, "formation_energy_eV_per_atom": -0.126, "structure_is_by_analogy": true}, {"formula": "Cr", "share_of_atoms": 0.4}], "energy_above_that_mixture_meV_per_atom": 52}, "run_times": {"relaxation_and_ground_state": ["The learned potential PET-OMat, first guess at the structure, which DFT may not use (10 atoms): 7 s on 4 vCPUs (AMD EPYC).", "r²SCAN single point, 3 runs (spin-polarised): from 40 s (10 atoms, 64 k-points) to 76 s (10 atoms, 256 k-points, light settings) on 4 vCPUs (AMD EPYC), summing to 3.0 min.", "r²SCAN single point, 7 runs (20 atoms, spin-polarised, light settings): from 50 s (128 k-points) to 3.6 min (144 k-points) on 16 vCPUs (AMD EPYC), summing to 18 min.", "r²SCAN relaxation, 4 runs (10 atoms, spin-polarised): from 17 s (288 k-points, 6 steps) to 25 s (324 k-points, 8 steps) on 16 vCPUs (AMD EPYC), summing to 87 s.", "r²SCAN single point, 73 runs: from 9 s (10 atoms, 288 k-points, light settings) to 1.7 min (10 atoms, 288 k-points, spin-polarised, light settings) on 4 vCPUs (AMD EPYC), summing to 52 min.", "r²SCAN single point (20 atoms, 144 k-points, spin-polarised, light settings): 14 s on 16 vCPUs (AMD EPYC).", "r²SCAN single point, with its SCF unconverged, 6 runs (20 atoms, 144 k-points, spin-polarised, light settings): 3.6 to 4.1 min each on 4 vCPUs (AMD EPYC), summing to 23 min.", "r²SCAN single point with band energies (10 atoms, 676 k-points, bands at 169 k-points, spin-polarised): 20 s on 16 vCPUs (AMD EPYC).", "Together these used 10 vCPU-hours."]}}